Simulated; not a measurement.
{"formula": "Ni7Pd", "space_group": "P-6m2", "property": "band gap", "method": {"name": "HSE06, without phonons or spin–orbit coupling", "program": "dft", "known_error": "In our tests HSE06 closed several narrow gaps, of up to 0.3 eV, and an optical one of 0.75 eV. A zero can also be false where the real crystal has a lower symmetry."}, "notes": ["The remaining notes are on the crystal's structure and ground state.", "r²SCAN can give a metal moments that are too large, or that the real one lacks, and can choose the wrong order."], "caution": "The crystal's structure or ground state is in some doubt; see the notes after the results.", "values": {"band_gap_eV": 0.0}, "structure": {"cell": {"a": 4.989, "c": 4.154}, "sites": [["Ni", "1a", 0, 0, 0], ["Ni", "3j", 0.5042, 0.4958, 0], ["Ni", "3k", 0.833, 0.167, 0.5], ["Pd", "1d", "1/3", "2/3", 0.5]], "relaxed_in": "r²SCAN", "starting_structure": "a calculated one from the Alexandria database"}, "ground_state": {"method": "r²SCAN", "program": "dft", "energy_above_hull_meV_per_atom": 84, "band_gap_eV": 0.0, "magnetic_order": "ferromagnetic"}, "notes_on_the_results": {"notes": ["Neither spin has a gap at the Fermi level in HSE06.", "The remaining notes are on the crystal's structure and ground state.", "Another structure of this formula, one from Alexandria in space group Fm-3m, lies 43 meV per atom below the crystal."]}, "run_times": {"this_property": ["HSE06 single point with band energies (8 atoms, 252 k-points, bands at 12 k-points, spin-polarised): 14 min on 16 vCPUs (AMD EPYC).", "HSE06 single point (8 atoms, 252 k-points, spin-polarised): 11 min on 16 vCPUs (AMD EPYC).", "Together these used 6.7 vCPU-hours."]}}